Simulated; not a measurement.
{"formula": "CuAlSnSe4", "space_group": "I-4", "property": "point defect", "of": {"defect": "Sn on Al's site"}, "method": {"name": "DD-RSH-CAM supercell at one k-point, with the atoms held where r²SCAN+rVV10 left them after a search in PBEsol, and corrected for its size", "program": "VASP 6.6.1, with our DFT code for the band gap and the permittivities, and pydefect 0.10.1 for the correction"}, "notes": ["Charges from +1 to −1 were calculated, in a supercell of 56 atoms whose images lie 11.1 Å apart. There, at one mean-value k-point, away from Γ, VASP relaxed eleven defect structures with PBEsol, and then, with r²SCAN+rVV10, the best at each charge that the defect held. A relaxation stops, often at its first step in the second functional, once it is predicted to gain under 4 meV more in the first or 8 meV in the second, and that gain is counted. One that runs out of steps may have up to 50 meV left. The size correction (after Kumagai and Oba) uses a static permittivity of 10.0 to 11.6 by axis.", "Only the nearest neighbours are listed, so longer bonds may be left out.", "The remaining notes are on the crystal's structure and ground state.", "r²SCAN+rVV10 puts Cu's and Ag's filled d levels too high, so such a compound's gap is typically 0.6 to 1.1 eV too narrow, and can close."], "values": {"host_band_gap_eV": 1.98, "stable_charges": [1, -1], "transition_levels": [{"charges": "+1/-1", "above_valence_band_eV": 1.79, "below_conduction_band_eV": 0.19}]}, "structure": {"cell": {"a": 5.561, "c": 11.12}, "sites": [["Cu", "2a", 0, 0, 0], ["Al", "2b", 0, 0, 0.5], ["Sn", "2c", 0, 0.5, 0.25], ["Se", "8g", 0.2257, 0.2719, 0.6244]], "relaxed_in": "r²SCAN+rVV10", "starting_structure": "a calculated one from the Materials Project"}, "ground_state": {"method": "r²SCAN+rVV10", "program": "our DFT code", "energy_above_hull_meV_per_atom": 11, "magnetic_order": "none"}, "notes_on_the_results": {"notes": ["VASP then ran DD-RSH-CAM on three of the defect's structures and on the perfect cell, with the atoms held. Those are the states that were stable in r²SCAN or might become so, and the hybrid hasn't tested any other charge. The valence-band top is the perfect cell's highest level, moved by r²SCAN's step from its k-point to the true top, and the gap of 2.0 eV is DD-RSH-CAM's by our DFT code. These values leave out spin–orbit coupling, which narrows the ground state's gap by 0.04 eV. DD-RSH-CAM's share of exact exchange falls from 100% at short range to 12% at long range, which is the inverse of the crystal's electronic permittivity, and is half way between at 0.4 Å. In our tests DD-RSH-CAM gives Cu₂O its measured gap, but makes those of CuCl, CuBr and CuI 0.5 to 0.8 eV too wide.", "As the Fermi level rises through the gap, the defect's charge goes from +1 to −1. (+1/−1) lies 1.79 eV above the valence-band top and 0.19 eV below the conduction-band bottom. It takes more than one electron at once (negative U), and there the charge 0 lies 0.14 eV higher.", "Counting from the valence-band top, the study from r²SCAN+rVV10's energies, in HSE06's gap of 1.6 eV, has (+1/−1) at 1.40 eV. That puts (+1/−1) 0.19 eV below HSE06's conduction-band bottom.", "At a charge of +1, it has 4 Se at 2.57 Å, where Al had 4 Se at 2.40 Å. At a charge of −1, it has 4 Se at 2.53 to 2.59 Å, where Al had 4 Se at 2.40 Å."], "on_the_method": {"known_error": "This sort of defect wasn't checked systematically, but donors' levels deeper than 0.1 eV were 0.4 eV from measured ones on average, and anion vacancies' 0.2 eV."}}, "run_times": {"this_property": ["Our DFT code, r²SCAN DFPT permittivity and Born charges with their ground state (7 atoms, 128 k-points, 432-point k-mesh for the density and further k-points of its own for the field's response): 56 s on 16 vCPUs (AMD EPYC).", "Our DFT code, RPA@r²SCAN dielectric matrix at one q-point with its ground state (7 atoms, 4 k-points, 717 empty bands, 150 eV screening cutoff): 18 s on 16 vCPUs (Intel Xeon).", "Our DFT code, DD-RSH-CAM single point (7 atoms, 5×5×5 k-mesh): 1.7 min on 16 vCPUs (Intel Xeon).", "Our DFT code, DD-RSH-CAM's screened stand-in single point with band energies (7 atoms, 5×5×5 k-mesh, bands at 2 k-points): 1.9 min on 16 vCPUs (Intel Xeon).", "Our DFT code, r²SCAN single point, 2 runs (7 atoms): 9 s (4×4×4 k-mesh) and 14 s (245 k-points) on 4 vCPUs (AMD EPYC).", "Our DFT code, r²SCAN single point with band energies, 2 runs (7 atoms, 128 k-points): 9 s (bands at 3 k-points) and 23 s (bands at 126 k-points) on 4 vCPUs (AMD EPYC).", "Our DFT code, HSE06 single point with band energies (7 atoms, 5×5×5 k-mesh, bands at 2 k-points): 74 s on 16 vCPUs (Intel Xeon).", "Our DFT code, r²SCAN single point with band energies (7 atoms, 128 k-points, bands at 4 k-points): 13 s on 4 vCPUs (Intel Xeon).", "Our DFT code, r²SCAN DFPT Γ-point phonons, permittivity and Born charges with their ground state (7 atoms, 128 k-points, 432-point k-mesh for the density and further k-points of its own for the field's response): 2.2 min on 16 vCPUs (Intel Xeon).", "pydefect, finite-size charge corrections, 12 runs: 2 to 3 s each on 4 vCPUs (AMD EPYC), summing to 25 s.", "Its runs, timed or not, include those on the perfect crystal, and the semilocal search for the defect's structures."]}}